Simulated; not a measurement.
{"material": "amorphous BScO₃ on 4H-SiC", "family": "amorphous insulators on GaN and silicon carbide", "design": {"channel": "4H-SiC", "host": "Sc", "guest": "B", "share": 0.5, "nitrogen": 0}, "what": "one periodic stack of amorphous BScO₃ and 4H-SiC(0001), with two interfaces", "formula": "Sc22B22C120H24O78Si120", "method": "Quenched from the melt with the learned potential PET-MAD, and partly relaxed in r²SCAN with the channel's inner planes held. The barriers use this stack's line-up, HSE06 edges for the channel, and dielectric-dependent PBE0 edges for the vibrating glass. The channel is two mirrored halves, whose backs are capped with hydrogen and face each other across a gap.", "check_against_measurements": {"summary": "Barriers for holes were compared with 18 photoemission values from three groups, mostly of simple oxides on GaN. A change of insulator within one group's values was 0.63 eV off, against 1.03 eV for predicting no change, but among the metal oxides alone it was hardly better than predicting no change. Barriers for electrons failed the same check (1.6 eV off, no better than no change), and oxynitrides, the interface's own dipole and the other properties are unchecked.", "properties": {"barrier for holes": {"bar": "missed, with an error in a change of 0.63 eV, where 0.5 was allowed and predicting no change gives 1.03", "least_change_taken_as_resolved": "0.65 eV"}}, "failed": {"barrier for electrons": "an error in a change of 1.63 eV, against a bar of 0.50 and 1.60 for predicting no change"}}, "known_limit": "Against 12 measured cases on GaN and SiC, ten of this method's conduction edges were within about 0.8 eV, as often high as low. MgO's was about 3 eV too low, and that of an oxide of Al and Ti 1.5 eV too high. So a change in the barrier for electrons between insulators was no better than predicting none.", "caveats": ["By our own rule, a cell is partly crystallised if its cations' strongest Bragg peak is over half a perfect crystal's. Glassy ones have 0.15 to 0.4 of it, and some lie between.", "The hybrid's gaps of these glasses can miss those of real films by about 2 eV either way. Silica's is 9.9 eV against a measured 8.9 (Afanas'ev and Stesmans, 2000), and MgO's barriers on GaN are 2.3 eV for holes and 0.1 for electrons, against a measured 1.2 and 2.8 (Supardan and colleagues, 2019)."], "quench_ps": 13.8, "partly_crystallised": false, "strongest_bragg_peak_of_the_cations": 0.228, "barriers_ev": {"electrons": 1.354, "holes": 3.002}, "r2scan_gap_at_one_k_point_ev": 2.718, "largest_force_left_ev_angstrom": 0.264, "structure_from_learned_potential": {"lattice_angstrom": [[9.228, 5.328, 0.0], [-9.228, 5.328, 0.0], [0.0, 0.0, 46.041]], "sites_fractional": [["Si", 0.9925, 0.4987, 0.5934], ["Si", 0.1632, 0.8328, 0.5967], ["Si", 0.0001, 0.0038, 0.5965], ["Si", 0.1687, 0.3345, 0.5947], ["Si", 0.3293, 0.6643, 0.5961], ["Si", 0.3341, 0.1677, 0.5964], ["Si", 0.4998, 0.499, 0.5978], ["Si", 0.6637, 0.8378, 0.5952], ["Si", 0.5008, 0.9974, 0.5942], ["Si", 0.6676, 0.3358, 0.5928], ["Si", 0.8343, 0.6725, 0.597], ["Si", 0.8371, 0.1707, 0.5965], ["C", 0.1625, 0.6662, 0.5823], ["C", 0.3327, 0.9989, 0.5829], ["C", 0.1677, 0.1662, 0.5817], ["C", 0.3357, 0.5019, 0.5821], ["C", 0.4959, 0.8309, 0.5809], ["C", 0.499, 0.3334, 0.5818], ["C", 0.6657, 0.6691, 0.5835], ["C", 0.8335, 0.0025, 0.5821], ["C", 0.6674, 0.1663, 0.5818], ["C", 0.8314, 0.5048, 0.5804], ["C", 0.0006, 0.8368, 0.5823], ["C", 0.0003, 0.3358, 0.5813], ["Si", 0.1659, 0.6667, 0.5408], ["Si", 0.3328, 0.9997, 0.5411], ["Si", 0.1668, 0.1662, 0.5409], ["Si", 0.3343, 0.5006, 0.5411], ["Si", 0.4991, 0.8324, 0.5404], ["Si", 0.4991, 0.3334, 0.5408], ["Si", 0.6663, 0.6669, 0.5415], ["Si", 0.8337, 0.0006, 0.541], ["Si", 0.667, 0.1662, 0.5406], ["Si", 0.8332, 0.5016, 0.54], ["Si", 0.0001, 0.834, 0.5411], ["Si", 0.9999, 0.3335, 0.5405], ["C", 0.1667, 0.5, 0.527], ["C", 0.3333, 0.8333, 0.527], ["C", 0.1667, 1.0, 0.527], ["C", 0.3333, 0.3333, 0.527], ["C", 0.5, 0.6667, 0.527], ["C", 0.5, 0.1667, 0.527], ["C", 0.6667, 0.5, 0.527], ["C", 0.8333, 0.8333, 0.527], ["C", 0.6667, 1.0, 0.527], ["C", 0.8333, 0.3333, 0.527], ["C", 0.0, 0.6667, 0.527], ["C", 0.0, 0.1667, 0.527], ["Si", 0.1667, 0.5, 0.4858], ["Si", 0.3333, 0.8333, 0.4858], ["Si", 0.1667, 1.0, 0.4858], ["Si", 0.3333, 0.3333, 0.4858], ["Si", 0.5, 0.6667, 0.4858], ["Si", 0.5, 0.1667, 0.4858], ["Si", 0.6667, 0.5, 0.4858], ["Si", 0.8333, 0.8333, 0.4858], ["Si", 0.6667, 1.0, 0.4858], ["Si", 0.8333, 0.3333, 0.4858], ["Si", 0.0, 0.6667, 0.4858], ["Si", 0.0, 0.1667, 0.4858], ["C", 0.1667, 0.6667, 0.4721], ["C", 0.3333, 0.0, 0.4721], ["C", 0.1667, 0.1667, 0.4721], ["C", 0.3333, 0.5, 0.4721], ["C", 0.5, 0.8333, 0.4721], ["C", 0.5, 0.3333, 0.4721], ["C", 0.6667, 0.6667, 0.4721], ["C", 0.8333, 0.0, 0.4721], ["C", 0.6667, 0.1667, 0.4721], ["C", 0.8333, 0.5, 0.4721], ["C", 0.0, 0.8333, 0.4721], ["C", 0.0, 0.3333, 0.4721], ["Si", 0.1667, 0.6667, 0.4311], ["Si", 0.3333, 0.0, 0.4311], ["Si", 0.1667, 0.1667, 0.4311], ["Si", 0.3333, 0.5, 0.4311], ["Si", 0.5, 0.8333, 0.4311], ["Si", 0.5, 0.3333, 0.4311], ["Si", 0.6667, 0.6667, 0.4311], ["Si", 0.8333, 0.0, 0.4311], ["Si", 0.6667, 0.1667, 0.4311], ["Si", 0.8333, 0.5, 0.4311], ["Si", 0.0, 0.8333, 0.4311], ["Si", 0.0, 0.3333, 0.4311], ["C", 1.0, 0.5, 0.4176], ["C", 0.1667, 0.8333, 0.4176], ["C", 0.0, 0.0, 0.4176], ["C", 0.1667, 0.3333, 0.4176], ["C", 0.3333, 0.6667, 0.4176], ["C", 0.3333, 0.1667, 0.4176], ["C", 0.5, 0.5, 0.4176], ["C", 0.6667, 0.8333, 0.4176], ["C", 0.5, 1.0, 0.4176], ["C", 0.6667, 0.3333, 0.4176], ["C", 0.8333, 0.6667, 0.4176], ["C", 0.8333, 0.1667, 0.4176], ["Si", 1.0, 0.5, 0.3765], ["Si", 0.1667, 0.8333, 0.3765], ["Si", 0.0, 0.0, 0.3765], ["Si", 0.1667, 0.3333, 0.3765], ["Si", 0.3333, 0.6667, 0.3765], ["Si", 0.3333, 0.1667, 0.3765], ["Si", 0.5, 0.5, 0.3765], ["Si", 0.6667, 0.8333, 0.3765], ["Si", 0.5, 1.0, 0.3765], ["Si", 0.6667, 0.3333, 0.3765], ["Si", 0.8333, 0.6667, 0.3765], ["Si", 0.8333, 0.1667, 0.3765], ["C", 0.1667, 0.6667, 0.3628], ["C", 0.3333, 0.0, 0.3628], ["C", 0.1667, 0.1667, 0.3628], ["C", 0.3333, 0.5, 0.3628], ["C", 0.5, 0.8333, 0.3628], ["C", 0.5, 0.3333, 0.3628], ["C", 0.6667, 0.6667, 0.3628], ["C", 0.8333, 0.0, 0.3628], ["C", 0.6667, 0.1667, 0.3628], ["C", 0.8333, 0.5, 0.3628], ["C", 0.0, 0.8333, 0.3628], ["C", 0.0, 0.3333, 0.3628], ["H", 0.1667, 0.6667, 0.3395], ["H", 0.3333, 0.0, 0.3395], ["H", 0.1667, 0.1667, 0.3395], ["H", 0.3333, 0.5, 0.3395], ["H", 0.5, 0.8333, 0.3395], ["H", 0.5, 0.3333, 0.3395], ["H", 0.6667, 0.6667, 0.3395], ["H", 0.8333, 0.0, 0.3395], ["H", 0.6667, 0.1667, 0.3395], ["H", 0.8333, 0.5, 0.3395], ["H", 0.0, 0.8333, 0.3395], ["H", 0.0, 0.3333, 0.3395], ["Si", 0.0021, 0.4974, 0.0005], ["Si", 0.1658, 0.8327, 0.0003], ["Si", 0.996, 0.997, 0.0026], ["Si", 0.1629, 0.3315, 0.0013], ["Si", 0.3317, 0.6671, 0.9981], ["Si", 0.3362, 0.1677, 0.0008], ["Si", 0.4997, 0.5, 0.9995], ["Si", 0.667, 0.833, 0.0006], ["Si", 0.497, 0.9988, 0.998], ["Si", 0.6629, 0.3333, 0.9978], ["Si", 0.8328, 0.6694, 0.0004], ["Si", 0.8328, 0.1685, 0.0012], ["C", 0.1657, 0.6654, 0.0137], ["C", 0.3331, 0.0002, 0.0138], ["C", 0.1652, 0.1649, 0.0131], ["C", 0.3311, 0.4992, 0.0125], ["C", 0.5001, 0.833, 0.0125], ["C", 0.5, 0.3342, 0.0141], ["C", 0.6654, 0.6662, 0.0142], ["C", 0.8317, 0.0011, 0.0144], ["C", 0.6645, 0.1668, 0.0122], ["C", 0.8335, 0.5006, 0.0115], ["C", 0.9993, 0.8329, 0.0147], ["C", 0.9989, 0.3322, 0.0158], ["Si", 0.1667, 0.6663, 0.0545], ["Si", 0.3338, 0.0001, 0.0545], ["Si", 0.1665, 0.1663, 0.0549], ["Si", 0.3329, 0.5003, 0.0542], ["Si", 0.4999, 0.8333, 0.054], ["Si", 0.5004, 0.3335, 0.0546], ["Si", 0.6661, 0.6663, 0.0548], ["Si", 0.8327, 0.0003, 0.0553], ["Si", 0.6657, 0.1666, 0.054], ["Si", 0.8332, 0.5001, 0.0539], ["Si", 0.9999, 0.833, 0.0553], ["Si", 0.0, 0.3335, 0.0557], ["C", 0.1667, 0.5, 0.0682], ["C", 0.3333, 0.8333, 0.0682], ["C", 0.1667, 1.0, 0.0682], ["C", 0.3333, 0.3333, 0.0682], ["C", 0.5, 0.6667, 0.0682], ["C", 0.5, 0.1667, 0.0682], ["C", 0.6667, 0.5, 0.0682], ["C", 0.8333, 0.8333, 0.0682], ["C", 0.6667, 1.0, 0.0682], ["C", 0.8333, 0.3333, 0.0682], ["C", 0.0, 0.6667, 0.0682], ["C", 0.0, 0.1667, 0.0682], ["Si", 0.1667, 0.5, 0.1094], ["Si", 0.3333, 0.8333, 0.1094], ["Si", 0.1667, 1.0, 0.1094], ["Si", 0.3333, 0.3333, 0.1094], ["Si", 0.5, 0.6667, 0.1094], ["Si", 0.5, 0.1667, 0.1094], ["Si", 0.6667, 0.5, 0.1094], ["Si", 0.8333, 0.8333, 0.1094], ["Si", 0.6667, 1.0, 0.1094], ["Si", 0.8333, 0.3333, 0.1094], ["Si", 0.0, 0.6667, 0.1094], ["Si", 0.0, 0.1667, 0.1094], ["C", 0.1667, 0.6667, 0.1231], ["C", 0.3333, 0.0, 0.1231], ["C", 0.1667, 0.1667, 0.1231], ["C", 0.3333, 0.5, 0.1231], ["C", 0.5, 0.8333, 0.1231], ["C", 0.5, 0.3333, 0.1231], ["C", 0.6667, 0.6667, 0.1231], ["C", 0.8333, 0.0, 0.1231], ["C", 0.6667, 0.1667, 0.1231], ["C", 0.8333, 0.5, 0.1231], ["C", 0.0, 0.8333, 0.1231], ["C", 0.0, 0.3333, 0.1231], ["Si", 0.1667, 0.6667, 0.1641], ["Si", 0.3333, 0.0, 0.1641], ["Si", 0.1667, 0.1667, 0.1641], ["Si", 0.3333, 0.5, 0.1641], ["Si", 0.5, 0.8333, 0.1641], ["Si", 0.5, 0.3333, 0.1641], ["Si", 0.6667, 0.6667, 0.1641], ["Si", 0.8333, 0.0, 0.1641], ["Si", 0.6667, 0.1667, 0.1641], ["Si", 0.8333, 0.5, 0.1641], ["Si", 0.0, 0.8333, 0.1641], ["Si", 0.0, 0.3333, 0.1641], ["C", 1.0, 0.5, 0.1776], ["C", 0.1667, 0.8333, 0.1776], ["C", 0.0, 0.0, 0.1776], ["C", 0.1667, 0.3333, 0.1776], ["C", 0.3333, 0.6667, 0.1776], ["C", 0.3333, 0.1667, 0.1776], ["C", 0.5, 0.5, 0.1776], ["C", 0.6667, 0.8333, 0.1776], ["C", 0.5, 1.0, 0.1776], ["C", 0.6667, 0.3333, 0.1776], ["C", 0.8333, 0.6667, 0.1776], ["C", 0.8333, 0.1667, 0.1776], ["Si", 1.0, 0.5, 0.2188], ["Si", 0.1667, 0.8333, 0.2188], ["Si", 0.0, 0.0, 0.2188], ["Si", 0.1667, 0.3333, 0.2188], ["Si", 0.3333, 0.6667, 0.2188], ["Si", 0.3333, 0.1667, 0.2188], ["Si", 0.5, 0.5, 0.2188], ["Si", 0.6667, 0.8333, 0.2188], ["Si", 0.5, 1.0, 0.2188], ["Si", 0.6667, 0.3333, 0.2188], ["Si", 0.8333, 0.6667, 0.2188], ["Si", 0.8333, 0.1667, 0.2188], ["C", 0.1667, 0.6667, 0.2324], ["C", 0.3333, 0.0, 0.2324], ["C", 0.1667, 0.1667, 0.2324], ["C", 0.3333, 0.5, 0.2324], ["C", 0.5, 0.8333, 0.2324], ["C", 0.5, 0.3333, 0.2324], ["C", 0.6667, 0.6667, 0.2324], ["C", 0.8333, 0.0, 0.2324], ["C", 0.6667, 0.1667, 0.2324], ["C", 0.8333, 0.5, 0.2324], ["C", 0.0, 0.8333, 0.2324], ["C", 0.0, 0.3333, 0.2324], ["H", 0.1667, 0.6667, 0.2557], ["H", 0.3333, 0.0, 0.2557], ["H", 0.1667, 0.1667, 0.2557], ["H", 0.3333, 0.5, 0.2557], ["H", 0.5, 0.8333, 0.2557], ["H", 0.5, 0.3333, 0.2557], ["H", 0.6667, 0.6667, 0.2557], ["H", 0.8333, 0.0, 0.2557], ["H", 0.6667, 0.1667, 0.2557], ["H", 0.8333, 0.5, 0.2557], ["H", 0.0, 0.8333, 0.2557], ["H", 0.0, 0.3333, 0.2557], ["O", 0.9217, 0.4544, 0.7993], ["Sc", 0.1941, 0.1015, 0.8367], ["B", 0.4617, 0.0783, 0.8252], ["B", 0.6967, 0.9621, 0.7489], ["O", 0.4265, 0.173, 0.8371], ["O", 0.8037, 0.4023, 0.6715], ["O", 0.3889, 0.6866, 0.7799], ["O", 0.0125, 0.2486, 0.8455], ["Sc", 0.9669, 0.8495, 0.6592], ["B", 0.3858, 0.3417, 0.7915], ["O", 0.2778, 0.3638, 0.6828], ["O", 0.7944, 0.7631, 0.7869], ["O", 0.5062, 0.466, 0.8016], ["O", 0.9955, 0.6242, 0.6913], ["O", 0.1686, 0.9974, 0.6818], ["Sc", 0.5798, 0.6826, 0.7852], ["O", 0.0087, 0.4585, 0.9654], ["O", 0.6709, 0.2965, 0.7618], ["Sc", 0.1442, 0.7453, 0.7253], ["O", 0.0943, 0.9114, 0.7296], ["B", 0.9199, 0.1075, 0.8482], ["O", 0.3905, 0.2849, 0.765], ["B", 0.2855, 0.2457, 0.7433], ["O", 0.2852, 0.1506, 0.7229], ["O", 0.7102, 0.8425, 0.9653], ["O", 0.8514, 0.1847, 0.6317], ["Sc", 0.3448, 0.0044, 0.6593], ["O", 0.5756, 0.9171, 0.6741], ["O", 0.4857, 0.1792, 0.6815], ["O", 0.961, 0.4916, 0.6303], ["O", 0.5682, 0.4306, 0.7104], ["O", 0.5125, 0.1068, 0.7949], ["O", 0.345, 0.1648, 0.6322], ["Sc", 0.4282, 0.3376, 0.6641], ["O", 0.5066, 0.9825, 0.6308], ["Sc", 0.2599, 0.5047, 0.751], ["O", 0.1688, 0.3246, 0.6291], ["Sc", 0.5284, 0.4053, 0.8451], ["B", 0.8195, 0.4154, 0.6422], ["O", 0.6595, 0.7978, 0.8343], ["B", 0.3585, 0.3189, 0.8909], ["O", 0.8166, 0.9606, 0.7365], ["Sc", 0.1463, 0.5966, 0.7972], ["O", 0.3135, 0.6642, 0.6312], ["O", 0.2062, 0.6027, 0.8395], ["O", 0.0861, 0.9336, 0.8036], ["B", 0.622, 0.5396, 0.7309], ["O", 0.9963, 0.0069, 0.6324], ["B", 0.8913, 0.4823, 0.694], ["O", 0.6065, 0.9931, 0.7339], ["O", 0.8653, 0.1985, 0.9655], ["O", 0.3278, 0.677, 0.9633], ["B", 0.8672, 0.585, 0.8487], ["O", 0.4539, 0.5635, 0.8523], ["O", 0.8376, 0.7111, 0.9651], ["B", 0.6688, 0.9084, 0.8542], ["B", 0.2053, 0.9281, 0.8932], ["B", 0.8235, 0.4061, 0.8209], ["O", 0.2793, 0.8112, 0.6849], ["B", 0.18, 0.0235, 0.7109], ["O", 0.1951, 0.9577, 0.8648], ["Sc", 0.5029, 0.3559, 0.9394], ["O", 0.5487, 0.5989, 0.7442], ["O", 0.3344, 0.1808, 0.9651], ["O", 0.7699, 0.0479, 0.8554], ["O", 0.6502, 0.859, 0.6304], ["O", 0.2318, 0.8239, 0.7998], ["B", 0.1145, 0.8357, 0.7906], ["B", 0.6204, 0.2469, 0.7883], ["B", 0.242, 0.4661, 0.6887], ["O", 0.4439, 0.9536, 0.8359], ["O", 0.8421, 0.4009, 0.7187], ["Sc", 0.2443, 0.7978, 0.8506], ["O", 0.7426, 0.5938, 0.8474], ["Sc", 0.8874, 0.8075, 0.7472], ["O", 0.4993, 0.4815, 0.6328], ["O", 0.6473, 0.3364, 0.963], ["O", 0.2705, 0.2712, 0.8096], ["Sc", 0.3161, 0.8304, 0.9415], ["O", 0.6557, 0.9117, 0.7767], ["O", 0.8568, 0.8451, 0.698], ["O", 0.1605, 0.8304, 0.6332], ["O", 0.8553, 0.4488, 0.8493], ["O", 0.5025, 0.4995, 0.9645], ["O", 0.6777, 0.3286, 0.8139], ["Sc", 0.1582, 0.6425, 0.6572], ["O", 0.097, 0.5594, 0.7498], ["Sc", 0.4486, 0.8175, 0.7065], ["O", 0.507, 0.3747, 0.8918], ["Sc", 0.16, 0.1234, 0.9404], ["O", 0.2016, 0.3047, 0.742], ["B", 0.5813, 0.9182, 0.6453], ["O", 0.3232, 0.5872, 0.7069], ["O", 0.9694, 0.9717, 0.9655], ["Sc", 0.6142, 0.2701, 0.7141], ["Sc", 0.4503, 0.8963, 0.7755], ["O", 0.2902, 0.2911, 0.8646], ["O", 0.2919, 0.2949, 0.9173], ["O", 0.6915, 0.3495, 0.6281], ["O", 0.0205, 0.7337, 0.7703], ["B", 0.8349, 0.8373, 0.9623], ["B", 0.9966, 0.3244, 0.9627], ["O", 0.169, 0.988, 0.9152], ["Sc", 0.8792, 0.8081, 0.8259], ["O", 0.9211, 0.0954, 0.6916], ["B", 0.5403, 0.7035, 0.8542], ["O", 0.1214, 0.3091, 0.965], ["O", 0.7676, 0.5928, 0.7396], ["O", 0.113, 0.4477, 0.6773], ["O", 0.4808, 0.988, 0.9631], ["O", 0.8483, 0.6863, 0.6322], ["O", 0.3374, 0.8493, 0.74], ["O", 0.9944, 0.7086, 0.8435], ["O", 0.9648, 0.0063, 0.8454], ["O", 0.1834, 0.4389, 0.7934], ["B", 0.8622, 0.972, 0.7057], ["O", 0.1652, 0.8308, 0.9655], ["Sc", 0.2124, 0.4123, 0.835], ["Sc", 0.0184, 0.2292, 0.6581], ["Sc", 0.8776, 0.4949, 0.7579], ["O", 0.2559, 0.8315, 0.8976], ["O", 0.5549, 0.8157, 0.8726]]}, "structure_after_r2scan": {"lattice_angstrom": [[9.228, 5.328, 0.0], [-9.228, 5.328, 0.0], [0.0, 0.0, 46.041]], "sites_fractional": [["Si", 0.9936, 0.4964, 0.5928], ["Si", 0.1641, 0.8314, 0.5966], ["Si", 0.0016, 0.0034, 0.5959], ["Si", 0.1707, 0.3337, 0.5941], ["Si", 0.3312, 0.6631, 0.5955], ["Si", 0.3364, 0.1665, 0.5969], ["Si", 0.5013, 0.4979, 0.5977], ["Si", 0.6651, 0.8362, 0.5948], ["Si", 0.5023, 0.9958, 0.5947], ["Si", 0.6687, 0.3347, 0.5934], ["Si", 0.8349, 0.6711, 0.5967], ["Si", 0.8367, 0.169, 0.5952], ["C", 0.1633, 0.665, 0.5823], ["C", 0.3342, 0.9976, 0.5834], ["C", 0.1699, 0.1654, 0.5817], ["C", 0.3373, 0.5009, 0.5818], ["C", 0.4975, 0.8304, 0.5808], ["C", 0.5006, 0.3322, 0.5821], ["C", 0.6666, 0.6679, 0.5833], ["C", 0.8345, 0.0011, 0.5818], ["C", 0.6669, 0.1653, 0.5818], ["C", 0.832, 0.5032, 0.5806], ["C", 0.0016, 0.8358, 0.5823], ["C", 0.0016, 0.3344, 0.5807], ["Si", 0.1659, 0.6664, 0.5407], ["Si", 0.3331, 0.9995, 0.5412], ["Si", 0.1675, 0.166, 0.5408], ["Si", 0.3347, 0.5005, 0.5409], ["Si", 0.4993, 0.8323, 0.5403], ["Si", 0.4995, 0.3331, 0.5409], ["Si", 0.6664, 0.6666, 0.5414], ["Si", 0.8338, 0.0002, 0.5407], ["Si", 0.6665, 0.1659, 0.5406], ["Si", 0.833, 0.5012, 0.5401], ["Si", 0.0003, 0.8339, 0.541], ["Si", 0.0003, 0.3334, 0.5402], ["C", 0.1667, 0.5, 0.527], ["C", 0.3333, 0.8333, 0.527], ["C", 0.1667, 1.0, 0.527], ["C", 0.3333, 0.3333, 0.527], ["C", 0.5, 0.6667, 0.527], ["C", 0.5, 0.1667, 0.527], ["C", 0.6667, 0.5, 0.527], ["C", 0.8333, 0.8333, 0.527], ["C", 0.6667, 1.0, 0.527], ["C", 0.8333, 0.3333, 0.527], ["C", 0.0, 0.6667, 0.527], ["C", 0.0, 0.1667, 0.527], ["Si", 0.1667, 0.5, 0.4858], ["Si", 0.3333, 0.8333, 0.4858], ["Si", 0.1667, 1.0, 0.4858], ["Si", 0.3333, 0.3333, 0.4858], ["Si", 0.5, 0.6667, 0.4858], ["Si", 0.5, 0.1667, 0.4858], ["Si", 0.6667, 0.5, 0.4858], ["Si", 0.8333, 0.8333, 0.4858], ["Si", 0.6667, 1.0, 0.4858], ["Si", 0.8333, 0.3333, 0.4858], ["Si", 0.0, 0.6667, 0.4858], ["Si", 0.0, 0.1667, 0.4858], ["C", 0.1667, 0.6667, 0.4721], ["C", 0.3333, 0.0, 0.4721], ["C", 0.1667, 0.1667, 0.4721], ["C", 0.3333, 0.5, 0.4721], ["C", 0.5, 0.8333, 0.4721], ["C", 0.5, 0.3333, 0.4721], ["C", 0.6667, 0.6667, 0.4721], ["C", 0.8333, 0.0, 0.4721], ["C", 0.6667, 0.1667, 0.4721], ["C", 0.8333, 0.5, 0.4721], ["C", 0.0, 0.8333, 0.4721], ["C", 0.0, 0.3333, 0.4721], ["Si", 0.1667, 0.6667, 0.4311], ["Si", 0.3333, 0.0, 0.4311], ["Si", 0.1667, 0.1667, 0.4311], ["Si", 0.3333, 0.5, 0.4311], ["Si", 0.5, 0.8333, 0.4311], ["Si", 0.5, 0.3333, 0.4311], ["Si", 0.6667, 0.6667, 0.4311], ["Si", 0.8333, 0.0, 0.4311], ["Si", 0.6667, 0.1667, 0.4311], ["Si", 0.8333, 0.5, 0.4311], ["Si", 0.0, 0.8333, 0.4311], ["Si", 0.0, 0.3333, 0.4311], ["C", 1.0, 0.5, 0.4176], ["C", 0.1667, 0.8333, 0.4176], ["C", 0.0, 0.0, 0.4176], ["C", 0.1667, 0.3333, 0.4176], ["C", 0.3333, 0.6667, 0.4176], ["C", 0.3333, 0.1667, 0.4176], ["C", 0.5, 0.5, 0.4176], ["C", 0.6667, 0.8333, 0.4176], ["C", 0.5, 1.0, 0.4176], ["C", 0.6667, 0.3333, 0.4176], ["C", 0.8333, 0.6667, 0.4176], ["C", 0.8333, 0.1667, 0.4176], ["Si", 1.0, 0.5, 0.3765], ["Si", 0.1667, 0.8333, 0.3765], ["Si", 0.0, 0.0, 0.3765], ["Si", 0.1667, 0.3333, 0.3765], ["Si", 0.3333, 0.6667, 0.3765], ["Si", 0.3333, 0.1667, 0.3765], ["Si", 0.5, 0.5, 0.3765], ["Si", 0.6667, 0.8333, 0.3765], ["Si", 0.5, 1.0, 0.3765], ["Si", 0.6667, 0.3333, 0.3765], ["Si", 0.8333, 0.6667, 0.3765], ["Si", 0.8333, 0.1667, 0.3765], ["C", 0.1667, 0.6667, 0.3628], ["C", 0.3333, 0.0, 0.3628], ["C", 0.1667, 0.1667, 0.3628], ["C", 0.3333, 0.5, 0.3628], ["C", 0.5, 0.8333, 0.3628], ["C", 0.5, 0.3333, 0.3628], ["C", 0.6667, 0.6667, 0.3628], ["C", 0.8333, 0.0, 0.3628], ["C", 0.6667, 0.1667, 0.3628], ["C", 0.8333, 0.5, 0.3628], ["C", 0.0, 0.8333, 0.3628], ["C", 0.0, 0.3333, 0.3628], ["H", 0.1667, 0.6667, 0.3395], ["H", 0.3333, 0.0, 0.3395], ["H", 0.1667, 0.1667, 0.3395], ["H", 0.3333, 0.5, 0.3395], ["H", 0.5, 0.8333, 0.3395], ["H", 0.5, 0.3333, 0.3395], ["H", 0.6667, 0.6667, 0.3395], ["H", 0.8333, 0.0, 0.3395], ["H", 0.6667, 0.1667, 0.3395], ["H", 0.8333, 0.5, 0.3395], ["H", 0.0, 0.8333, 0.3395], ["H", 0.0, 0.3333, 0.3395], ["Si", 0.0024, 0.4974, 0.0002], ["Si", 0.1659, 0.8326, 0.0], ["Si", 0.9965, 0.9969, 0.0023], ["Si", 0.164, 0.3317, 0.0011], ["Si", 0.3321, 0.6669, 0.998], ["Si", 0.3368, 0.1676, 0.0005], ["Si", 0.5001, 0.4998, 0.9992], ["Si", 0.6672, 0.8326, 0.0004], ["Si", 0.4973, 0.9982, 0.9979], ["Si", 0.6635, 0.3328, 0.9977], ["Si", 0.8332, 0.6689, 0.0002], ["Si", 0.8325, 0.1674, 0.0009], ["C", 0.1659, 0.6654, 0.0134], ["C", 0.3333, 0.0001, 0.0135], ["C", 0.166, 0.165, 0.0128], ["C", 0.3319, 0.4993, 0.0123], ["C", 0.5005, 0.8327, 0.0124], ["C", 0.5004, 0.3341, 0.0139], ["C", 0.6656, 0.6656, 0.0139], ["C", 0.8321, 0.0009, 0.0143], ["C", 0.6648, 0.1662, 0.0121], ["C", 0.834, 0.5003, 0.0113], ["C", 0.9997, 0.8327, 0.0145], ["C", 0.9994, 0.3319, 0.0155], ["Si", 0.1665, 0.6662, 0.0543], ["Si", 0.3338, 0.0001, 0.0544], ["Si", 0.1665, 0.1661, 0.0548], ["Si", 0.333, 0.5002, 0.0541], ["Si", 0.5001, 0.8331, 0.054], ["Si", 0.5004, 0.3333, 0.0545], ["Si", 0.666, 0.6661, 0.0547], ["Si", 0.8327, 0.0002, 0.0551], ["Si", 0.6657, 0.1664, 0.0539], ["Si", 0.8333, 0.5002, 0.0539], ["Si", 0.0001, 0.8329, 0.0551], ["Si", 0.0001, 0.3334, 0.0555], ["C", 0.1667, 0.5, 0.0682], ["C", 0.3333, 0.8333, 0.0682], ["C", 0.1667, 1.0, 0.0682], ["C", 0.3333, 0.3333, 0.0682], ["C", 0.5, 0.6667, 0.0682], ["C", 0.5, 0.1667, 0.0682], ["C", 0.6667, 0.5, 0.0682], ["C", 0.8333, 0.8333, 0.0682], ["C", 0.6667, 1.0, 0.0682], ["C", 0.8333, 0.3333, 0.0682], ["C", 0.0, 0.6667, 0.0682], ["C", 0.0, 0.1667, 0.0682], ["Si", 0.1667, 0.5, 0.1094], ["Si", 0.3333, 0.8333, 0.1094], ["Si", 0.1667, 1.0, 0.1094], ["Si", 0.3333, 0.3333, 0.1094], ["Si", 0.5, 0.6667, 0.1094], ["Si", 0.5, 0.1667, 0.1094], ["Si", 0.6667, 0.5, 0.1094], ["Si", 0.8333, 0.8333, 0.1094], ["Si", 0.6667, 1.0, 0.1094], ["Si", 0.8333, 0.3333, 0.1094], ["Si", 0.0, 0.6667, 0.1094], ["Si", 0.0, 0.1667, 0.1094], ["C", 0.1667, 0.6667, 0.1231], ["C", 0.3333, 0.0, 0.1231], ["C", 0.1667, 0.1667, 0.1231], ["C", 0.3333, 0.5, 0.1231], ["C", 0.5, 0.8333, 0.1231], ["C", 0.5, 0.3333, 0.1231], ["C", 0.6667, 0.6667, 0.1231], ["C", 0.8333, 0.0, 0.1231], ["C", 0.6667, 0.1667, 0.1231], ["C", 0.8333, 0.5, 0.1231], ["C", 0.0, 0.8333, 0.1231], ["C", 0.0, 0.3333, 0.1231], ["Si", 0.1667, 0.6667, 0.1641], ["Si", 0.3333, 0.0, 0.1641], ["Si", 0.1667, 0.1667, 0.1641], ["Si", 0.3333, 0.5, 0.1641], ["Si", 0.5, 0.8333, 0.1641], ["Si", 0.5, 0.3333, 0.1641], ["Si", 0.6667, 0.6667, 0.1641], ["Si", 0.8333, 0.0, 0.1641], ["Si", 0.6667, 0.1667, 0.1641], ["Si", 0.8333, 0.5, 0.1641], ["Si", 0.0, 0.8333, 0.1641], ["Si", 0.0, 0.3333, 0.1641], ["C", 1.0, 0.5, 0.1776], ["C", 0.1667, 0.8333, 0.1776], ["C", 0.0, 0.0, 0.1776], ["C", 0.1667, 0.3333, 0.1776], ["C", 0.3333, 0.6667, 0.1776], ["C", 0.3333, 0.1667, 0.1776], ["C", 0.5, 0.5, 0.1776], ["C", 0.6667, 0.8333, 0.1776], ["C", 0.5, 1.0, 0.1776], ["C", 0.6667, 0.3333, 0.1776], ["C", 0.8333, 0.6667, 0.1776], ["C", 0.8333, 0.1667, 0.1776], ["Si", 1.0, 0.5, 0.2188], ["Si", 0.1667, 0.8333, 0.2188], ["Si", 0.0, 0.0, 0.2188], ["Si", 0.1667, 0.3333, 0.2188], ["Si", 0.3333, 0.6667, 0.2188], ["Si", 0.3333, 0.1667, 0.2188], ["Si", 0.5, 0.5, 0.2188], ["Si", 0.6667, 0.8333, 0.2188], ["Si", 0.5, 1.0, 0.2188], ["Si", 0.6667, 0.3333, 0.2188], ["Si", 0.8333, 0.6667, 0.2188], ["Si", 0.8333, 0.1667, 0.2188], ["C", 0.1667, 0.6667, 0.2324], ["C", 0.3333, 0.0, 0.2324], ["C", 0.1667, 0.1667, 0.2324], ["C", 0.3333, 0.5, 0.2324], ["C", 0.5, 0.8333, 0.2324], ["C", 0.5, 0.3333, 0.2324], ["C", 0.6667, 0.6667, 0.2324], ["C", 0.8333, 0.0, 0.2324], ["C", 0.6667, 0.1667, 0.2324], ["C", 0.8333, 0.5, 0.2324], ["C", 0.0, 0.8333, 0.2324], ["C", 0.0, 0.3333, 0.2324], ["H", 0.1667, 0.6667, 0.2557], ["H", 0.3333, 0.0, 0.2557], ["H", 0.1667, 0.1667, 0.2557], ["H", 0.3333, 0.5, 0.2557], ["H", 0.5, 0.8333, 0.2557], ["H", 0.5, 0.3333, 0.2557], ["H", 0.6667, 0.6667, 0.2557], ["H", 0.8333, 0.0, 0.2557], ["H", 0.6667, 0.1667, 0.2557], ["H", 0.8333, 0.5, 0.2557], ["H", 0.0, 0.8333, 0.2557], ["H", 0.0, 0.3333, 0.2557], ["O", 0.8961, 0.4245, 0.7983], ["Sc", 0.1864, 0.0938, 0.836], ["B", 0.4474, 0.0618, 0.8222], ["B", 0.6959, 0.9872, 0.7409], ["O", 0.4128, 0.1506, 0.8363], ["O", 0.8176, 0.3732, 0.6718], ["O", 0.3768, 0.6581, 0.7788], ["O", 0.013, 0.2308, 0.8465], ["Sc", 0.9755, 0.8485, 0.6575], ["B", 0.3891, 0.3687, 0.7875], ["O", 0.298, 0.367, 0.6842], ["O", 0.7836, 0.7845, 0.7829], ["O", 0.5229, 0.4807, 0.7947], ["O", 0.999, 0.6097, 0.6897], ["O", 0.1737, 0.9895, 0.6837], ["Sc", 0.574, 0.6764, 0.7731], ["O", 0.0092, 0.4576, 0.965], ["O", 0.6512, 0.2962, 0.7602], ["Sc", 0.1531, 0.7353, 0.723], ["O", 0.098, 0.8925, 0.7309], ["B", 0.9141, 0.0906, 0.8483], ["O", 0.3495, 0.3474, 0.7585], ["B", 0.234, 0.2429, 0.7403], ["O", 0.2559, 0.142, 0.7269], ["O", 0.7107, 0.842, 0.9649], ["O", 0.8482, 0.1853, 0.6303], ["Sc", 0.3469, 0.9994, 0.6594], ["O", 0.5691, 0.8929, 0.6744], ["O", 0.4825, 0.164, 0.6834], ["O", 0.964, 0.4846, 0.63], ["O", 0.5939, 0.4322, 0.7039], ["O", 0.4953, 0.0948, 0.7918], ["O", 0.3515, 0.1618, 0.6328], ["Sc", 0.4498, 0.3428, 0.6649], ["O", 0.5081, 0.9768, 0.6316], ["Sc", 0.2151, 0.4686, 0.7528], ["O", 0.172, 0.3264, 0.6285], ["Sc", 0.5102, 0.389, 0.8405], ["B", 0.8249, 0.3968, 0.6424], ["O", 0.6615, 0.7918, 0.8346], ["B", 0.3623, 0.3144, 0.8899], ["O", 0.8075, 0.9612, 0.7319], ["Sc", 0.1151, 0.5709, 0.8004], ["O", 0.3178, 0.6637, 0.6306], ["O", 0.1961, 0.591, 0.8411], ["O", 0.0933, 0.9358, 0.803], ["B", 0.6463, 0.5474, 0.722], ["O", 0.0011, 0.0091, 0.6319], ["B", 0.9011, 0.4669, 0.6938], ["O", 0.654, 0.068, 0.726], ["O", 0.8657, 0.1974, 0.9652], ["O", 0.3285, 0.6764, 0.9631], ["B", 0.8567, 0.5723, 0.8461], ["O", 0.4456, 0.5547, 0.8483], ["O", 0.8385, 0.7107, 0.9647], ["B", 0.663, 0.8972, 0.8542], ["B", 0.1991, 0.9272, 0.8927], ["B", 0.799, 0.3847, 0.82], ["O", 0.2823, 0.7931, 0.685], ["B", 0.1742, 0.0113, 0.7128], ["O", 0.1807, 0.946, 0.8637], ["Sc", 0.507, 0.3565, 0.9393], ["O", 0.5912, 0.6346, 0.7312], ["O", 0.3358, 0.1812, 0.9646], ["O", 0.7663, 0.0359, 0.8566], ["O", 0.6534, 0.856, 0.63], ["O", 0.2111, 0.7972, 0.7986], ["B", 0.0999, 0.8221, 0.7909], ["B", 0.601, 0.2366, 0.786], ["B", 0.2418, 0.4526, 0.6899], ["O", 0.43, 0.9335, 0.831], ["O", 0.8563, 0.3957, 0.7196], ["Sc", 0.2341, 0.7872, 0.8515], ["O", 0.7354, 0.5843, 0.8422], ["Sc", 0.8818, 0.8074, 0.744], ["O", 0.5041, 0.4806, 0.6326], ["O", 0.6485, 0.3352, 0.9627], ["O", 0.3051, 0.2886, 0.8104], ["Sc", 0.3178, 0.8294, 0.9418], ["O", 0.6148, 0.8993, 0.7637], ["O", 0.8718, 0.8504, 0.6967], ["O", 0.1599, 0.8271, 0.6334], ["O", 0.8361, 0.4318, 0.848], ["O", 0.5025, 0.4977, 0.9641], ["O", 0.6542, 0.314, 0.8125], ["Sc", 0.159, 0.6314, 0.656], ["O", 0.0883, 0.5622, 0.7531], ["Sc", 0.4468, 0.7878, 0.7066], ["O", 0.5092, 0.3703, 0.8888], ["Sc", 0.1621, 0.128, 0.9406], ["O", 0.1238, 0.2671, 0.7374], ["B", 0.5792, 0.9072, 0.6456], ["O", 0.3031, 0.5657, 0.7111], ["O", 0.9708, 0.9721, 0.9649], ["Sc", 0.6354, 0.2394, 0.7123], ["Sc", 0.4185, 0.8625, 0.7787], ["O", 0.287, 0.2815, 0.864], ["O", 0.2986, 0.2955, 0.9164], ["O", 0.6951, 0.3459, 0.6292], ["O", 0.9867, 0.7194, 0.7746], ["B", 0.8355, 0.8368, 0.9621], ["B", 0.9965, 0.3233, 0.9627], ["O", 0.1666, 0.9928, 0.9138], ["Sc", 0.8683, 0.7945, 0.8212], ["O", 0.911, 0.0896, 0.6873], ["B", 0.5318, 0.6946, 0.8513], ["O", 0.1223, 0.3081, 0.9645], ["O", 0.7826, 0.5938, 0.7356], ["O", 0.1189, 0.4362, 0.6763], ["O", 0.4813, 0.9869, 0.9629], ["O", 0.8504, 0.6854, 0.632], ["O", 0.3507, 0.8428, 0.739], ["O", 0.9885, 0.691, 0.8409], ["O", 0.9535, 0.9876, 0.843], ["O", 0.1558, 0.4144, 0.7959], ["B", 0.8618, 0.9718, 0.7027], ["O", 0.167, 0.8317, 0.965], ["Sc", 0.2087, 0.4057, 0.8369], ["Sc", 0.0145, 0.2216, 0.6553], ["Sc", 0.8656, 0.4893, 0.7575], ["O", 0.2528, 0.8328, 0.8971], ["O", 0.5367, 0.8035, 0.8697]]}, "definitions": "The barrier for holes is the channel's valence edge less the insulator's, and that for electrons is the insulator's conduction edge less the channel's. By our own rule, the glass's valence edge passes over one filled level for every 20 anions, which in oxides usually puts it 0.2 to 0.7 eV under the highest, and with nitrogen can put it further. Its conduction edge passes over up to as many empty levels that are spread over fewer than ten atoms.", "run_times": ["r²SCAN and HSE06 on the channel's crystal (8 atoms): 8 s on 16 vCPUs (Intel Xeon).", "melt, quench and vibrations of the glass with PET-MAD, 6 runs (120 atoms): 2,685 to 4,186 s each on 4 vCPUs (AMD EPYC).", "r²SCAN relaxation of the glass in the DFT code, 6 runs (120 atoms): 204 to 570 s each on 16 vCPUs (AMD EPYC, Intel Xeon).", "levels of the glass in the DFT code, once with HSE06 and twice with dielectric-dependent PBE0, 6 runs (120 atoms): 371 to 1,030 s each on 16 vCPUs (AMD EPYC, Intel Xeon).", "melt and quench of the insulator on the channel with PET-MAD, 10 runs (290 atoms): 714 to 3,155 s each on 16 vCPUs (AMD EPYC, Intel Xeon).", "r²SCAN relaxation of the stack in the DFT code, 10 runs (386 atoms): 198 to 707 s each on 16 vCPUs (AMD EPYC, Intel Xeon)."]}